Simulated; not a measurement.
{"formula": "K2Na3SiP3", "space_group": "Pnma", "property": "effective masses", "method": {"name": "r²SCAN+rVV10 without spin–orbit coupling or phonons, as the bare bands' conductivity masses, averaged over each edge's carriers at 300 K", "program": "The DFT code and BoltzTraP2 26.3.1", "known_error": "We have no test on bands as narrow as its holes', whose masses depend strongly on the functional, and whose real carriers often hop as small polarons, while in our tests the electrons' masses of 12 semiconductors were 8% off HSE06's."}, "notes": ["A carrier's mass is the harmonic mean over directions.", "The distance to the next band is the least at one k-point, among the states within 0.1 eV of the edge.", "Coordinates of k are in the reciprocal axes of the conventional cell."], "caution": "The crystal's structure or ground state is in some doubt; see the notes after the results.", "structure": {"cell": {"a": 14.48, "b": 4.707, "c": 13.172}, "sites": [["K", "4c", 0.0104, 0.25, 0.1401], ["K", "4c", 0.3038, 0.25, 0.5582], ["Na", "4c", 0.059, 0.25, 0.4291], ["Na", "4c", 0.0868, 0.25, 0.6795], ["Na", "4c", 0.2568, 0.25, 0.2664], ["Si", "4c", 0.2967, 0.25, 0.9143], ["P", "4c", 0.1477, 0.25, 0.8918], ["P", "4c", 0.3573, 0.25, 0.0664], ["P", "4c", 0.3889, 0.25, 0.7847]], "relaxed_in": "r²SCAN+rVV10", "starting_structure": "a measured one from the Crystallography Open Database"}, "values": {"electron_mass_mₑ": 0.73, "electron_masses_by_direction_mₑ": {"along a": 0.6, "along b": 0.65, "along c": 1.1}, "electron_density_of_states_mass_mₑ": 1.1, "effective_density_of_conduction_states_at_300_K_per_cm3": 3e+19, "conduction_bottom_at": "zone-boundary point k = (0, 0.5, 0)", "distance_to_the_next_conduction_band_eV": 0.0, "hole_mass_mₑ": 5.1, "hole_masses_by_direction_mₑ": {"along a": 2.7, "along c": 6.3, "along b": 16}, "hole_density_of_states_mass_mₑ": 9.6, "effective_density_of_valence_states_at_300_K_per_cm3": 7.5e+20, "valence_top_at": "near k = (0.24, 0.22, 0.03)", "distance_to_the_next_valence_band_eV": 0.0}, "ground_state": {"method": "r²SCAN+rVV10", "program": "dft", "energy_above_hull_meV_per_atom": 0, "magnetic_order": "none"}, "notes_on_the_results": {"notes": ["Two bands meet at the conduction bottom.", "The remaining notes are on the crystal's structure and ground state.", "At its size, the gap in r²SCAN+rVV10 is typically 20 to 40% too narrow, by our tests, and can be under half the real one."]}, "run_times": {"this_property": ["r²SCAN+rVV10 single point with band energies, 7 runs (36 atoms, 12 k-points): from 14 s (bands at 2 k-points) to 2.3 min (bands at 320 k-points) on 16 vCPUs (AMD EPYC), summing to 9.1 min.", "BoltzTraP2, band interpolation and Boltzmann transport (36 atoms, 14 bands, 446 irreducible k-points): 13 s on 4 vCPUs (AMD EPYC).", "Together these used 2.4 vCPU-hours."]}}